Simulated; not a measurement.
{"formula": "ZnV2O6", "space_group": "C2/m", "property": "a calculation that gave no result", "of": {"calculation": "a search for hops in a learned potential", "settings": {"ion": "O", "by": "vacancy"}}, "method": {"name": "a search for hops in a learned potential, for the crystal as relaxed in r²SCAN", "program": "UPET 0.3.1, and the DFT code"}, "notes": ["The remaining notes are on the crystal's structure and ground state.", "A measured crystal that otherwise matches it is reported with a distortion to a lower symmetry, which the calculated one lacks.", "In our tests on thirteen oxides of pentavalent V, the gap in r²SCAN was from 13% narrower than the measured one to 30% wider, and more often wider."], "structure": {"cell": {"a": 9.265, "b": 3.478, "c": 6.632, "beta": 110.34}, "sites": [["Zn", "2a", 0, 0, 0], ["V", "4i", 0.1958, 0, 0.6607], ["O", "4i", 0.0379, 0, 0.7276], ["O", "4i", 0.3059, 0, 0.4325], ["O", "4i", 0.3458, 0, 0.8888]], "relaxed_in": "r²SCAN", "starting_structure": "a calculated one from the Materials Project"}, "ground_state": {"method": "r²SCAN", "program": "dft", "energy_above_hull_meV_per_atom": 4, "magnetic_order": "none"}, "notes_on_the_results": {"notes": ["No barrier is given for O by vacancies, since the search in the learned potential failed to reach the saddle of a hop that may decide the barrier, and a second search, in PET-OMat, gave no sound path either. So DFT had no sound path to calculate. The search ran in the learned potential PET-MAD, in a supercell of 72 atoms that repeats every 9.3 Å, with the crystal's lattice held. The vacancy and its saddles were then relaxed again in a cell of 288 atoms (13.9 Å), whose energies are given. The potential has no notion of charge. The vacancy is lowest at O3. It is 0.92 eV higher at O1. A plain vacancy at O2 isn't stable. Energies are counted from the vacancy's lowest form. The vacancy's lowest hops are one from O3 to O3, of 3.48 Å along b, with its saddle at 0.05 eV (2.13 in the smaller cell); one from O3 to O1, of 2.68 Å along [201], at 1.17 eV; one from O1 to O1, of 2.85 Å in the ac plane, at 1.37 eV; one from O3 to O3, in which 2 atoms move together, by 2.73 and 2.73 Å, at 1.41 eV; one from O1 to O1, in which 2 atoms move together, by 2.70 and 2.70 Å, at 1.47 eV. Of 21 candidate hops, 16 were followed to a saddle. As the potential relaxes them, without DFT, the hops that it followed to a saddle cross the crystal along b at 0.05 eV, which fails a check and may be far off. That figure doesn't count as a value. Halfway along, and roughly relaxed by the potential in the smaller cell, one hop whose saddle wasn't reached lies at 0.98 eV. The search broke down there, so that is no result. Its band had its highest image at 5.81 eV when given up, which is no result either. The search was then repeated with PET-OMat as the potential. As the potential relaxes them, without DFT, the hops that it followed to a saddle cross the crystal along b at 1.69 eV, which is at best an upper limit. That figure doesn't count as a value. Halfway along, and roughly relaxed by the potential in the smaller cell, one hop whose saddle wasn't reached lies at 1.01 eV. The search broke down there, so that is no result. Its band had its highest image at 18.78 eV when given up, which is no result either. Every barrier, place, length and energy here, but the perfect crystal's, comes from structures that the learned potential relaxed and DFT didn't. Fixed settings of the search for hops, unless a run says otherwise: BFGS relaxes the defect's forms to 0.015 eV/Å or for 150 steps, whichever comes first. Each hop is first relaxed halfway along, in up to 5 of the roomiest ways past the atoms in between. Only hops that may bear on a barrier, and a few more, get a band, by one of those ways. Another way gets one only if its middle lies below that band's top, so a lower way can be missed. A band starts with 5 to 9 images between its ends, and has springs of 1 eV/Å² and the improved tangent. FIRE moves it to 0.3 eV/Å or for 25 steps, and then, with its top image climbing and looser limits for the others, to 0.04 eV/Å or for 80 steps. A band that passes a resting place is split there. A top image that hasn't settled is then moved on its own, by BFGS. A hop is given up if its ends relax to other places, if over 0.12 eV/Å is left on its top image, or if an atom jumps over 2.2 Å between images. In a larger cell BFGS relaxes each form and saddle to 0.01 eV/Å or for 110 steps, with a saddle kept from moving along its band. Any band still running 120 minutes into the search is stopped, and so is any relaxation at 180 minutes. Within one search, any second potential only recalculates the energies, with no atom moved, and its figures aren't given here."]}, "run_times": {"this_calculation": ["The learned potential PET-MAD, relaxations and nudged elastic bands for a vacancy's hops, then single points of the smaller cell in PET-OMat (71 atoms, at least 16 paths, minima and saddles relaxed again with 287 atoms): 1.8 h on 16 vCPUs (AMD EPYC).", "The learned potential PET-OMat, relaxations and nudged elastic bands for a vacancy's hops, then single points of the smaller cell in PET-MAD (71 atoms, at least 10 paths, minima and saddles relaxed again with 287 atoms): 55 min on 16 vCPUs (AMD EPYC).", "Together these used 43 vCPU-hours."]}}